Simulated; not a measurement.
{"formula": "LiRh3Si2", "space_group": "P-3m1", "property": "optical response and colour of a metal", "method": {"name": "r²SCAN", "program": "dft", "known_error": "In our tests on 21 metals, its reflectance near 633 nm missed the measured one by 4 percentage points in the median, but by 19 to 28 in copper, TiN and AuAl₂, and in an earlier test by 38 in VN."}, "notes": ["The spectrum is that of independent particles, without local fields or spin–orbit coupling. The free electrons' damping isn't calculated, but taken as 0.1 eV. The transitions between bands are smeared by 0.1 eV, and their lifetimes, which would smooth peaks and dips, are left out.", "A reflectance is a flat surface's at normal incidence, and the colour is that of its mirror reflection in daylight. They and ε are means over polarisations. The film is free-standing and has that mean ε, and the sunlight is AM1.5G. The sphere is far smaller than the wavelength, and a value for a range is a mean over photon energy.", "The lowest plasmon is taken as the first energy at which ε₁ rises through zero with an ε₂ under 2, or under 5 if that zero is sharp. The strongest peak of energy loss can lie far higher. Over 8 eV ε₁ often grazes zero, so the plasmon can be many eV wide, and another zero could have counted. Its energy hasn't been tested against measurement."], "values": {"unscreened_plasma_energy_of_free_electrons_eV": 4.81, "polarisation_of_plasmon_and_onset": "none, as they are those of the mean ε", "lowest_plasmon_eV": 21.4, "interband_onset_eV": null, "reflectance_percent": {"450 nm": 44, "550 nm": 44, "633 nm": 45, "650 nm": 45}, "permittivity_at_633_nm": {"ε1": 3.6, "ε2": 14}, "interband_ε2": {"0.5 eV": 12, "0.75 eV": 20, "1 eV": 23, "1.25 eV": 22, "1.5 eV": 19, "2 eV": 14, "3 eV": 15, "5 eV": 7.9}, "colour_CIELAB": {"L*": 72, "a*": 0, "b*": 0, "C*": 0}, "sunlight_absorbed_by_an_opaque_piece_percent": 49, "daylight_through_a_10_nm_film_percent": 30, "width_of_hyperbolic_range_eV": 0.0, "absorption_of_a_small_sphere_in_water_um2_per_um3": {"400 to 700 nm": 14, "700 to 1350 nm": 6.9}, "mean_interband_ε2_from_800_to_2500_nm": 20}, "structure": {"cell": {"a": 4.08, "c": 5.065}, "sites": [["Li", "1a", 0, 0, 0], ["Rh", "1b", 0, 0, 0.5], ["Rh", "2d", "1/3", "2/3", 0.1831], ["Si", "2d", "1/3", "2/3", 0.6933]], "relaxed_in": "r²SCAN", "starting_structure": "a guess, made by putting other elements into another crystal's structure, and relaxing or resizing it with learned potentials"}, "ground_state": {"method": "r²SCAN", "program": "dft", "energy_above_hull_meV_per_atom": 0, "magnetic_order": "none"}, "notes_on_the_results": {"notes": ["The free electrons' plasma energy is 4.81 eV (4.8 across c and 4.9 along c). The mean ε₁ first rises through zero at 1.16 eV, but with an ε₂ of 24 that is too damped to count as a plasmon. The lowest zero that is sharp, or has little loss, is the plasmon at 21.40 eV.", "Up to 8 eV, the mean ε₂ of the transitions between bands has a local peak of 23 at 1.0 eV. It is already over 1 at 0.3 eV, the lowest energy that is looked at, so no onset is given. A clear window, in which it stays under 1 just above the plasmon, is looked for only where the plasmon lies under 5 eV.", "The absorption of a small sphere of it in water has no strong, clear peak between 0.5 and 5 eV, but rises to 55 μm² per μm³ by 5 eV. The sphere's plasmon needs ε₁ near −3.5 and a small ε₂.", "From 1.27 eV to 1.59 eV, ε₁ is negative for one polarisation and positive for another, and that is the widest of several such stretches. But to count as hyperbolic it has to be larger in size than ε₂ in both, and no such range is 0.05 eV wide. Within that stretch it comes nearest at 1.44 eV, where ε is −0.87 + 21i across c and 1.9 + 20i along c."]}, "run_times": {"this_property": ["r²SCAN single point with independent-particle optics (6 atoms, 972 k-points, 72 bands, k·p interpolation between the k-points): 30 s on 4 vCPUs (AMD EPYC)."]}}